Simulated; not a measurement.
{"formula": "Mg2Pd3P", "space_group": "R-3m", "property": "orbital make-up of the electronic states", "method": {"name": "r²SCAN, with Löwdin's projections of the states", "program": "our DFT code", "known_error": "In our tests on 61 crystals, our DFT code and VASP agreed within 0.05 eV on a centre and 1 point on a share nine times in ten, but another choice of orbitals often changes a share by 10 to 60% of itself, and typically moves a centre by 0.1 eV, or by 0.3 for an early metal's d and 0.7 for a metal's p."}, "notes": ["Our DFT code projects the states on free atoms' orbitals, made orthogonal by Löwdin's method, and our own script averages over energy, so counts and shares are approximate.", "A shell's centre is the mean energy of the middle 80% of its filled states, over all its element's atoms, and its marks are the means around their 10% and 90% points. Its count includes its share of the bonds, so a formally empty shell has one too.", "Energies are from the Fermi level, and states are counted down to −12 eV, or −17 for P 3p. A shell may have gaps between its marks, so its centre is a mean and needn't be a level. Weight in a distant band can pull a mark far out, and the centre too.", "Densities of states are of both spins, and are converged to about 5%, except beside narrow peaks and in dips. Those at the Fermi level are averaged over about 0.1 eV, so beside a steep edge they take in its tail."], "caution": "Some of these results are doubtful; see the notes after them.", "structure": {"cell": {"a": 5.439, "c": 11.107}, "sites": [["Mg", "6c", 0, 0, 0.3724], ["Pd", "9d", 0.5, 0, 0.5], ["P", "3a", 0, 0, 0]], "relaxed_in": "r²SCAN", "starting_structure": "a calculated one from the Alexandria database"}, "values": {"filled_shells": {"Pd 4d": {"electrons_per_atom": 9.4, "centre_eV": -3.78, "lower_mark_eV": -5.8, "upper_mark_eV": -2.1}, "P 3p": {"electrons_per_atom": 3.8, "centre_eV": -5.04, "lower_mark_eV": -7.3, "upper_mark_eV": -1.2}}, "states_at_the_fermi_level_per_eV_per_atom": 0.5, "mean_states_per_eV_per_atom_in_ranges_from_the_fermi_level": {"−1.5 to 0 eV": 0.32, "−0.3 to 0 eV": 0.36, "0 to 0.3 eV": 0.5, "0 to 1.5 eV": 0.34}, "shares_at_the_fermi_level_percent": {"Pd 4d": 31, "P 3p": 16, "the rest": 52}, "states_at_the_fermi_level_per_eV_per_atom_of_its_element": {"Pd 4d": 0.32, "P 3p": 0.49}}, "ground_state": {"method": "r²SCAN", "program": "our DFT code", "energy_above_hull_meV_per_atom": 56, "magnetic_order": "none"}, "notes_on_the_results": {"notes": ["Within 1.5 eV of the Fermi level the density of states, per eV and atom and averaged over about 0.1 eV, is highest (0.57) at −1.45 eV. Within 1.5 eV of the Fermi level it is lowest (0.14) at −0.50 eV.", "The rest of the states lies in shells that aren't named, such as most elements' outer s, or in no orbital, as between the atoms. At the Fermi level it is so large that the named shells are a poor description. Most metals' empty p shells aren't projected on, so their neighbours' counts and shares take in part of that weight."]}, "run_times": {"this_property": ["Our DFT code, r²SCAN single point with density of states (6 atoms, 8×8×8 k-mesh, 15×15×15 k-mesh for the density of states): 25 s on 4 vCPUs (AMD EPYC)."]}}